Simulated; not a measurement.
{"formula": "Re3Pd", "space_group": "P6_3/mmc", "property": "optical response and colour of a metal", "method": {"name": "r²SCAN", "program": "dft", "known_error": "In our tests on 21 metals, its reflectance near 633 nm missed the measured one by 4 percentage points in the median, but by 19 to 28 in copper, TiN and AuAl₂, and in an earlier test by 38 in VN."}, "notes": ["The spectrum is that of independent particles, without local fields or spin–orbit coupling. The free electrons' damping isn't calculated, but taken as 0.1 eV. The transitions between bands are smeared by 0.1 eV, and their lifetimes, which would smooth peaks and dips, are left out.", "A reflectance is a flat surface's at normal incidence, and the colour is that of its mirror reflection in daylight. They and ε are means over polarisations. The film is free-standing and has that mean ε, and the sunlight is AM1.5G. The sphere is far smaller than the wavelength, and a value for a range is a mean over photon energy. The dip is the lowest clear local minimum from 390 to 750 nm, and its place is only rough.", "The lowest plasmon is taken as the first energy at which ε₁ rises through zero with an ε₂ under 2, or under 5 if that zero is sharp. The strongest peak of energy loss can lie far higher. Over 8 eV ε₁ often grazes zero, so the plasmon can be many eV wide, and another zero could have counted. Its energy hasn't been tested against measurement."], "values": {"unscreened_plasma_energy_of_free_electrons_eV": 4.93, "least_unscreened_plasma_energy_over_polarisations_eV": 4.2, "polarisation_of_plasmon_and_onset": "along c", "lowest_plasmon_eV": 14.22, "interband_onset_eV": null, "reflectance_percent": {"450 nm": 60, "550 nm": 61, "633 nm": 58, "650 nm": 58}, "permittivity_at_633_nm": {"ε1": 21, "ε2": 35}, "dip_in_reflectance": {"wavelength_nm": 720, "reflectance_percent": 55}, "interband_ε2": {"0.5 eV": 33, "0.75 eV": 55, "1 eV": 51, "1.25 eV": 31, "1.5 eV": 31, "2 eV": 36, "3 eV": 33, "5 eV": 16}, "colour_CIELAB": {"L*": 82, "a*": -3, "b*": 0, "C*": 3}, "sunlight_absorbed_by_an_opaque_piece_percent": 39, "daylight_through_a_10_nm_film_percent": 9, "width_of_hyperbolic_range_eV": 0.0, "absorption_of_a_small_sphere_in_water_um2_per_um3": {"400 to 700 nm": 6.4, "700 to 1350 nm": 3.4}, "mean_interband_ε2_from_800_to_2500_nm": 42}, "structure": {"cell": {"a": 5.525, "c": 4.407}, "sites": [["Re", "6h", 0.8402, 0.6804, 0.25], ["Pd", "2c", "1/3", "2/3", 0.25]], "relaxed_in": "r²SCAN", "starting_structure": "a calculated one from the Materials Project"}, "ground_state": {"method": "r²SCAN", "program": "dft", "energy_above_hull_meV_per_atom": 0, "magnetic_order": "none"}, "notes_on_the_results": {"notes": ["The free electrons' plasma energy is 4.93 eV (4.2 across c and 6.1 along c). The plasmon is given for light polarised along c, where the crystal conducts best. That polarisation's ε₁ first rises through zero at 1.29 eV, but with an ε₂ of 35 that is too damped to count as a plasmon. The lowest zero that is sharp, or has little loss, is the plasmon at 14.22 eV.", "Up to 8 eV, the mean ε₂ of the transitions between bands has local peaks of 56 at 0.8 eV and 45 at 2.4 eV. For light polarised along c, the ε₂ of the transitions between bands is already over 1 at 0.3 eV, the lowest energy that is looked at, so no onset is given. A clear window, in which it stays under 1 just above the plasmon, is looked for only where the plasmon lies under 5 eV.", "The absorption of a small sphere of it in water has no strong, clear peak between 0.5 and 5 eV, but rises to 32 μm² per μm³ by 5 eV. The sphere's plasmon needs ε₁ near −3.5 and a small ε₂.", "From 0.50 eV to 1.28 eV, ε₁ is negative for one polarisation and positive for another, and that is the widest of several such stretches. But to count as hyperbolic it has to be larger in size than ε₂ in both, and no such range is 0.05 eV wide. Within that stretch it comes nearest at 0.64 eV, where ε is 26 + 56i across c and −33 + 49i along c."]}, "run_times": {"this_property": ["r²SCAN single point with independent-particle optics (8 atoms, 640 k-points, 141 bands, k·p interpolation between the k-points): 2.1 min on 4 vCPUs (Intel Xeon)."]}}